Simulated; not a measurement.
{"formula": "LaY2S4", "space_group": "Cmcm", "property": "optical response and colour of a metal", "method": {"name": "r²SCAN", "program": "dft", "known_error": "In our tests on 21 metals, its reflectance near 633 nm missed the measured one by 4 percentage points in the median, but by 19 to 28 in copper, TiN and AuAl₂, and in an earlier test by 38 in VN."}, "notes": ["The spectrum is that of independent particles, without local fields or spin–orbit coupling. The free electrons' damping isn't calculated, but taken as 0.1 eV. The transitions between bands are smeared by 0.1 eV, and their lifetimes, which would smooth peaks and dips, are left out.", "A reflectance is a flat surface's at normal incidence, and the colour is that of its mirror reflection in daylight. They and ε are means over polarisations. The film is free-standing and has that mean ε, and the sunlight is AM1.5G. The sphere is far smaller than the wavelength, and a value for a range is a mean over photon energy. The dip is the lowest clear local minimum from 390 to 750 nm, and its place is only rough.", "r²SCAN misplaces the f levels of La, so the transitions from or to them are unreliable.", "The lowest plasmon is taken as the first energy at which ε₁ rises through zero with an ε₂ under 2, or under 5 if that zero is sharp. The strongest peak of energy loss can lie far higher. Over 8 eV ε₁ often grazes zero, so the plasmon can be many eV wide, and another zero could have counted. Its energy hasn't been tested against measurement."], "values": {"unscreened_plasma_energy_of_free_electrons_eV": 2.41, "least_unscreened_plasma_energy_over_polarisations_eV": 1.38, "polarisation_of_plasmon_and_onset": "along a", "lowest_plasmon_eV": 17.63, "interband_onset_eV": null, "reflectance_percent": {"450 nm": 16, "550 nm": 12, "633 nm": 10, "650 nm": 10}, "permittivity_at_633_nm": {"ε1": 3.1, "ε2": 1.3}, "dip_in_reflectance": {"wavelength_nm": 650, "reflectance_percent": 10}, "interband_ε2": {"0.5 eV": 8.8, "0.75 eV": 13, "1 eV": 7.6, "1.25 eV": 3.9, "1.5 eV": 2.1, "2 eV": 1.1, "3 eV": 0.33, "5 eV": 7.2}, "colour_CIELAB": {"L*": 41, "a*": -1, "b*": -9, "C*": 9}, "sunlight_absorbed_by_an_opaque_piece_percent": 74, "daylight_through_a_10_nm_film_percent": 88, "width_of_hyperbolic_range_eV": 0.27, "absorption_of_a_small_sphere_in_water_um2_per_um3": {"400 to 700 nm": 3.9, "700 to 1350 nm": 16}, "mean_interband_ε2_from_800_to_2500_nm": 7.5}, "structure": {"cell": {"a": 3.917, "b": 13.004, "c": 13.231}, "sites": [["La", "4c", 0, 0.1212, 0.25], ["Y", "8f", 0, 0.3694, 0.0665], ["S", "4a", 0, 0, 0], ["S", "4c", 0, 0.4582, 0.25], ["S", "8f", 0, 0.2716, 0.6186]], "relaxed_in": "r²SCAN", "starting_structure": "a calculated one from the Alexandria database"}, "ground_state": {"method": "r²SCAN", "program": "dft", "energy_above_hull_meV_per_atom": 9, "magnetic_order": "none"}, "notes_on_the_results": {"notes": ["The free electrons' plasma energy is 2.41 eV (3.5 along a, 1.4 along b and 1.8 along c). The plasmon is given for light polarised along a, where the crystal conducts best. That polarisation's ε₁ first rises through zero at 1.46 eV, but with an ε₂ of 2.8 that is too damped to count as a plasmon. With such a loss a zero counts only if its width is under a fifth of its energy, and this one's width is 0.76 eV. The lowest zero that is sharp, or has little loss, is the plasmon at 17.63 eV. By axis, the lowest plasmons are: none under 8 eV (a zero at 1.46 eV is too damped) along a, 1.60 eV (a zero at 0.25 eV is too damped) along b and none under 8 eV (a zero at 0.76 eV is too damped) along c.", "Up to 8 eV, the mean ε₂ of the transitions between bands has local peaks of 14 at 0.7 eV and 9.4 at 4.4 eV. For light polarised along a, the ε₂ of the transitions between bands is already over 1 at 0.3 eV, the lowest energy that is looked at, so no onset is given. But it falls under 1 higher up. Counting only energies below 5 eV, it stays there longest from 2.38 eV, and that stretch ends at 3.64 eV. A clear window, in which it stays under 1 just above the plasmon, is looked for only where the plasmon lies under 5 eV.", "At 633 nm, depending on the polarisation, it reflects 8% along a, 7% along b and 14% along c, a contrast of 7 points.", "Between 0.5 and 5 eV, a small sphere of it in water absorbs with its most prominent peak at 1.46 eV, where its cross-section for each volume is 28 μm² per μm³ and ε is −2.8 + 2.4i for the polarisation that absorbs most. The sphere's plasmon needs ε₁ near −3.5 and a small ε₂.", "From 0.90 eV to 1.17 eV the crystal is hyperbolic: ε₁ is negative for one polarisation and positive for another, and in both larger in size than ε₂. The loss matters least at 1.04 eV, where ε is −6.2 + 4.1i along a, −8.3 + 15i along b and 3.3 + 2.2i along c. Its lower end is set by the positive ε₁, and just beyond it ε is 2.0 + 2.1i along c. Its upper end is set by the negative ε₁, and just beyond it ε is −3.3 + 3.3i along a. The next widest such range is from 0.32 to 0.54 eV."]}, "run_times": {"this_property": ["r²SCAN single point with independent-particle optics (14 atoms, 192 k-points, 138 empty bands): 84 min on 4 vCPUs (AMD EPYC)."]}}